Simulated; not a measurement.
{"formula": "Rh2In2Sn", "space_group": "P4/mbm", "property": "plasma frequency and Fermi velocity", "method": {"name": "r²SCAN", "program": "The DFT code and BoltzTraP2 26.3.1", "known_error": "In our tests on 28 metals, its plasma frequencies missed the measured ones by 13% in the median and were mostly too high, most of all in the magnets Fe and FeSn, at 1.7 and 2.6 times the measured."}, "notes": ["BoltzTraP2 interpolated the bands from 1815 irreducible k-points. The sums over the Fermi surface are at 300 K, without spin–orbit coupling. The plasma frequency is Drude's, unscreened. All electrons are taken to have one mean free path λ, which isn't calculated. Correlations that make electrons heavier are left out."], "caution": "The crystal's structure or ground state is in some doubt; see the notes after the results.", "values": {"plasma_frequency_eV": 4.64, "rms_fermi_velocity_1e5_m_per_s": 6.16, "resistivity_times_mean_free_path_1e-16_ohm_m2": 14.9, "lowest_plasma_frequency_eV": 4.53, "highest_plasma_frequency_eV": 4.87, "resistivity_times_mean_free_path_along_best_axis_1e-16_ohm_m2": 14.0, "resistivity_times_mean_free_path_along_worst_axis_1e-16_ohm_m2": 15.4}, "structure": {"cell": {"a": 7.04, "c": 3.766}, "sites": [["Rh", "4g", 0.1522, 0.6522, 0], ["In", "4h", 0.351, 0.851, 0.5], ["Sn", "2a", 0, 0, 0]], "relaxed_in": "r²SCAN", "starting_structure": "a calculated one from the Alexandria database"}, "ground_state": {"method": "r²SCAN", "program": "dft", "energy_above_hull_meV_per_atom": 129, "magnetic_order": "none"}, "notes_on_the_results": {"notes": ["The plasma frequency is 4.53 eV in the ab plane and 4.87 along c, with a root mean square of 4.64. On their own k-mesh, these sums have 0.41 states per eV and atom at the Fermi level.", "The resistivity times λ is 15.4 × 10⁻¹⁶ Ω m² in the ab plane and 14.0 along c, with a harmonic mean of 14.9.", "The remaining notes are on the crystal's structure and ground state.", "Another structure of this formula, one from Alexandria in space group P-3m1, lies 119 meV per atom below the crystal."]}, "run_times": {"this_property": ["r²SCAN single point with band energies (10 atoms, 224 k-points, bands at 54 k-points): 22 s on 4 vCPUs (Intel Xeon).", "r²SCAN single point with band energies, 9 runs (10 atoms, 224 k-points): from 9 s (bands at 320 k-points) to 29 s (bands at 907 k-points) on 16 vCPUs, summing to 2.9 min.", "BoltzTraP2, band interpolation and Boltzmann transport, 5 runs (10 atoms, 7 bands): from 5 s (54 irreducible k-points) to 27 s (1,815 irreducible k-points) on 4 vCPUs (Intel Xeon), summing to 60 s.", "Together these used 52 vCPU-minutes."]}}